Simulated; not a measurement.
{"formula": "Ho2Co3Si5", "space_group": "C2/c", "property": "electric field gradients and quadrupole couplings", "method": {"name": "r²SCAN", "program": "our DFT code", "known_error": "In our tests on 74 crystals, none a known magnet or with a U, 83 quadrupole couplings lay typically 10% from the measured ones, but small ones can be far off, and in four salts with nearly degenerate d orbitals Fe's Mössbauer splittings were mostly 1.6 to 3 times too large."}, "notes": ["The gradients are for atoms at rest. Vzz is the tensor's principal value of largest size. A coupling is the size of eQVzz/h, for the isotope's tabulated quadrupole moment Q (Stone, IAEA, INDC(NDS)-0833, 2021). A site's number counts its element's sites in the structure's order.", "The gradients are those of the magnetic state, whose order, uneven filling of the orbitals or slight distortion can give a site a gradient or an asymmetry that the structure's symmetry forbids. Where it makes a site's atoms differ, the largest is given. An NQR line leaves out the hyperfine field of that order, which would split it.", "In our tests on five metals of lanthanides with 4f in the core, each relaxed in both codes, our DFT code's and VASP's gradients at atoms other than the lanthanide and Pt differed by up to a quarter, and small ones and their asymmetries by more.", "Any hyperfine field from the 4f moments of Ho is left out.", "The remaining notes are on the crystal's structure and ground state.", "Ho is calculated as trivalent, with its 4f electrons held in the core, so their moment and levels are left out. Its PAW file is pslibrary's, regenerated with an added f projector that was set by agreement with VASP.", "r²SCAN can give a metal moments that are too large, or that the real one lacks, and can choose the wrong order."], "caution": "Some of these results are doubtful; see the notes after them.", "values": {"sites": {"Ho": {"Vzz_1e21_V_per_m2": null}, "Co1": {"Vzz_1e21_V_per_m2": -3.02, "asymmetry": 1.0, "isotope": "59Co", "quadrupole_coupling_size_MHz": 30.6, "highest_NQR_line_MHz": 5.86}, "Co2": {"Vzz_1e21_V_per_m2": -4.3, "asymmetry": 0.63, "Vzz_axis": "at 86° to its shortest bond (to Si)", "isotope": "59Co", "quadrupole_coupling_size_MHz": 43.7, "highest_NQR_line_MHz": 8.96}, "Si1": {"Vzz_1e21_V_per_m2": -2.51, "asymmetry": 0.51}, "Si2": {"Vzz_1e21_V_per_m2": -2.76, "asymmetry": 0.05}, "Si3": {"Vzz_1e21_V_per_m2": 5.01, "asymmetry": 0.24}, "Si4": {"Vzz_1e21_V_per_m2": -3.97, "asymmetry": 0.19}}}, "structure": {"cell": {"a": 10.65, "b": 11.324, "c": 5.459, "beta": 118.66}, "sites": [["Ho", "8f", 0.2336, 0.1358, 0.2355], ["Co", "4e", 0, 0.5039, 0.25], ["Co", "8f", 0.0992, 0.1382, 0.6273], ["Si", "4e", 0, 0.0118, 0.25], ["Si", "4e", 0, 0.2693, 0.25], ["Si", "4e", 0, 0.715, 0.25], ["Si", "8f", 0.1623, 0.4007, 0.1646]], "relaxed_in": "r²SCAN", "starting_structure": "a calculated one from the Materials Project"}, "ground_state": {"method": "r²SCAN", "program": "our DFT code", "energy_above_hull_meV_per_atom": 0, "magnetic_order_without_4f_moments": "ferromagnetic", "kind_of_order_is_decided_in_this_method": false}, "notes_on_the_results": {"notes": ["In 10²¹ V/m², Vzz comes out as −3.73 (asymmetry 0.51) at Ho. That isn't given as a value, since the 4f electrons are frozen as a round shell, which leaves out their own gradient.", "By Löwdin's projections, Co1's d orbitals hold 8.01 electrons, and dxy + dx²−y² − (dxz + dyz)/2 − dz² is −0.06, with z along the axis of Vzz; Co2's d orbitals hold 8.05 electrons, and dxy + dx²−y² − (dxz + dyz)/2 − dz² is −0.15, with z along the axis of Vzz. These counts move charge from anions to cations, so they compare only between sites with like neighbours, and to about 0.03 electron. A positive imbalance makes Vzz more positive, but uneven p orbitals, which aren't counted, often outweigh it.", "At Si1, Si2, Si3 and Si4, a coarser mesh of k-points may change the gradient by up to a quarter, or by 0.04 × 10²¹ V/m² where it is small.", "Where the asymmetry is near 1, Vzz's sign and axis say little.", "The remaining notes are on the crystal's structure and ground state.", "The crystal's relaxation began in space group Ibam with 20 atoms in the primitive cell, and didn't keep that symmetry.", "The magnetic order is undecided, since an order that lay near or below parallel spins in rougher runs has no final run on this structure."]}, "run_times": {"this_property": ["Our DFT code, r²SCAN single point with electric field gradients, 2 runs (40 atoms, spin-polarised): 3.2 min (96 k-points) and 13 min (225 k-points) on 16 vCPUs (AMD EPYC).", "Our DFT code, r²SCAN single point (40 atoms, 192 k-points, spin-polarised): 11 min on 16 vCPUs (AMD EPYC).", "Together these used 7.2 vCPU-hours."]}}